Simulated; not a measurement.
{"defect": "interstitial N", "place": "1.5 Å into the Si from interface 2, Si(001) under Si₄O₅N₂", "stack": "Si₄O₅N₂ on Si(001)", "series": ["an interstitial at one place by the interface (at atom O121) in a stack of Si₄O₅N₂ on Si(001), by its element"], "model": "The clean cell has 236 atoms and is 11.5 × 11.5 Å in the plane. It repeats 18 Å of Si and 11 Å of amorphous Si₄O₅N₂, with no vacuum. In the plane the Si has r²SCAN's lattice constant (a = 5.444 Å). The film is one small, fully bonded network of about 2.4 g/cm³, which stands in for the glass. The channel's atoms with one, two and three bonds to O or N number 4, 4 and 1 at interface 1, and 4, 5 and 3 at interface 2. The cell is one of 48 networks that were annealed by switching bonds under a model of springs, with six H atoms on chosen sorts of site. The learned potential PET-MAD relaxed the lowest, and r²SCAN chose among eight for a low energy, a clean gap, a small field in the channel and a usual density. The cell was aged until 47 anneals and pushes with PET-MAD proposed nothing that r²SCAN put 0.01 eV lower. r²SCAN then relaxed its atoms and its period. A real interface has many local structures, and this is only one.", "method": "Plane-wave PAW DFT in our DFT code, with waves that fade out about a cutoff of 510 eV and end at 561, the one k-point (¼, ¼, ¼) and 0.01 eV of Gaussian smearing. The meta-GGA r²SCAN and the screened hybrid HSE06 each relaxed all the atoms, at a fixed lattice. The learned potential PET-MAD, which knows no charge, relaxed 126 starts near this site and proposed 30 forms. Rough neutral single points, and then the relaxed states' orbitals, suggested which charges could be stable with the Fermi level between about -1.6 and 2.7 eV on HSE06's scale below. No charge past ±4 was tried, nor past ±2 in a cell that differs from the clean one only by an O atom or an added H. r²SCAN relaxed the likeliest forms, and some that were built by rule, with the charge +1, 0 or −1. In each charge that it held, it also relaxed any new form among the lowest two that another learned potential found from those forms and 32 or more distortions. That search had two rounds, whose starts and forms are counted together, repeats included. The second had more and other distortions, and handed up to twice as many forms to r²SCAN. HSE06 relaxed the lowest of them and further starts, with the charge +1, 0 or −1. Each charge's lowest state was then solved again, in every functional, with a free spin and a search for lower electronic states. A charge counts only if it stays at the defect. Its periodic images are removed by this study's own solution of Komsa and Pasquarello's model, with a Gaussian charge and a fitted dipole between layers of calculated permittivity, lined up at the far atoms. As a check, HSE06 relaxed each state again in a cell of twice the area, without that search. A layer's band edges are calculated apart, in the same functional on a k-mesh, and lined up by the potential at its inner atoms. They are the bulk material's, and lack a thin layer's confinement, though a monolayer's are those of the lone sheet. A crystal's have r²SCAN's shift from spin–orbit coupling, which nothing else has, and a glass's lie in the tails of its bands. No energy has vibrations or temperature.", "known_errors": "Against 10 measured levels of dangling bonds at Si and SiC under SiO₂, HSE06 was 0.58 eV off on average (28% of the gap). That failed our check, as it did no better between like cases than predicting no change. On Si its +1/0 levels were on average 0.31 eV too low (28%), and its 0/−1 levels 0.13 eV too high (12%). On SiC those of a C adatom over a second-layer C, which may not be the measured centre, were 2.01 eV too high (62%). Against 46 measured levels of main-group defects in bulk crystals, placed in the middle of such stacks' channels, HSE06 gave a value for 43, and was 0.13 eV off on average (7% of the gap). That missed our marks, but beat predicting no change between like cases. Against 24 measured levels of transition metals placed likewise, HSE06 was 0.18 eV off on average (13% of the gap). That passed our check. Against 9 measured levels in insulators, which are less surely assigned, HSE06 gave a value for 7, and was 0.54 eV off on average (8% of the insulator's calculated gap), mostly too low. That missed our marks, but beat predicting no change between like cases. Against 36 measured valence offsets at insulators, HSE06 was 0.73 eV off on average (36% of their size), mostly too low. That missed our marks, but beat predicting no change between like cases. HSE06's isotropic hyperfine couplings were a median of 22% from 9 measured ones. That missed our marks, but beat predicting no change between like cases. A 4×4 k-mesh moved r²SCAN's formation energies of seven defects by up to 0.03 eV (about 1%) in a stack on Si that is 12 Å wide, and a Si vacancy's by 0.18 eV (about 5%) in one of 11 Å. The search for forms had one round unless the method says two, and it can miss a lower one, above all in a glass. After one round, a harder search put some charge over 0.1 eV lower in r²SCAN in 18 of 70 random defects, by 0.55 eV on average (19% of those formation energies) and up to 1.3. After two, a third round did so in 8 of 50 others, by 0.47 eV on average (23% of those formation energies) and up to 1.0. A state with fewer than two unpaired electrons had our DFT code's light search for lower electronic states, and its standard one lowered none of 180 such states. In 139 defects, VASP's r²SCAN levels on the same structures differed by 0.02 eV on average (0.8% of the first layer's HSE06 gap).", "notes": ["In HSE06 these atoms have left their sites in the clean stack, by up to 2.4 Å: in charge +1 and 0, O225. The energies and levels of such a charge include that rearrangement.", "In HSE06's charge 0 the defect's rebonding has left Si10 short of a bond, about 6 Å away and 2.4 Å into the Si from interface 2, Si(001) under Si₄O₅N₂. In charge 0 an unpaired electron is centred there. A carrier on such an atom counts as staying at the defect, but the place given and the model of the images don't follow it there. ", "In HSE06's charge +1 the added atom has pushed one of the stack's own over 2 Å away. The place given is the added atom's, and the trap may lie several Å from it."], "conventions": "Edges, levels and orbitals count from each functional's own valence edge of Si, where that layer comes nearest to the defect. A formation energy has the Fermi level there, and exchanges atoms with N₂ molecules. Atoms keep their numbers in the clean stack. The near atoms' places count from the defect's centre, with z across the layers. Each is at its periodic image nearest that, so a bond may cross the cell's edge. An IAO charge is an atom's charge in our DFT code's intrinsic atomic orbitals. A distortion includes any shift of whole layers against each other, which so small a cell can exaggerate.", "band_edges_eV": {"HSE06": {"Si": {"valence": 0.0, "conduction": 1.13}, "amorphous Si₄O₅N₂": {"valence": -2.21, "conduction": 3.79}}, "HISS": {"Si": {"valence": 0.0, "conduction": 1.41}, "amorphous Si₄O₅N₂": {"valence": -2.54, "conduction": 4.32}}, "TASK": {"Si": {"valence": 0.0, "conduction": 1.0}, "amorphous Si₄O₅N₂": {"valence": -2.13, "conduction": 4.49}}, "r²SCAN": {"Si": {"valence": 0.0, "conduction": 0.76}, "amorphous Si₄O₅N₂": {"valence": -1.8, "conduction": 3.23}}, "G₀W₀ from HSE06, in the bulk crystal, on HSE06's scale, with no like correction to the defect's levels": {"known_error": "G₀W₀'s edges aren't shown to be better than the hybrids'. It has no vertex terms or vibrations, its gap of Si is 1.41 eV, or 26% over the 1.12 measured at room temperature, and a start from r²SCAN made seven crystals' gaps 6 to 15% narrower.", "Si": {"valence": -0.55, "conduction": 0.86}}}, "lowest held charges as the Fermi level rises through the gap of Si": {"HSE06": ["+1", "0", "−1"], "HISS": ["+1", "0", "−1"], "TASK": ["+1", "0", "−1"], "r²SCAN": ["+1", "0", "−1"]}, "charge_transition_levels": [{"charges": "+1/0", "eV": {"HSE06": 0.64, "HISS": 0.8, "TASK": 0.28, "r²SCAN": 0.3}, "against Si": {"in the gap": ["HSE06", "HISS", "TASK", "r²SCAN"]}, "in_HSE06": {"both_charges_can_be_the_lowest": true, "note": "The two charges differ in their bonds, so the distortion and any relaxation energy include that rebonding, which may have a barrier.", "from the edges of Si, eV": {"over_valence": 0.64, "under_conduction": 0.48}, "from the edges of amorphous Si₄O₅N₂, eV": {"over_valence": 2.85, "under_conduction": 3.15}, "at the fixed atoms of charge 0": {"vertical_level_eV": 0.09, "relaxation_energy_eV": 0.56}, "eV in a cell of twice the area": 0.83}}, {"charges": "0/−1", "eV": {"HSE06": 0.89, "HISS": 1.13, "TASK": 0.36, "r²SCAN": 0.57}, "against Si": {"in the gap": ["HSE06", "HISS", "TASK", "r²SCAN"]}, "in_HSE06": {"both_charges_can_be_the_lowest": true, "mass_weighted_distortion_angstrom_root_u": 12.1, "note": "The two charges differ in their bonds, so the distortion and any relaxation energy include that rebonding, which may have a barrier.", "from the edges of Si, eV": {"over_valence": 0.89, "under_conduction": 0.23}, "from the edges of amorphous Si₄O₅N₂, eV": {"over_valence": 3.1, "under_conduction": 2.9}, "at the fixed atoms of charge −1": {"vertical_level_eV": 0.14, "relaxation_energy_eV": 0.75}, "eV in a cell of twice the area": 0.79}}], "U = E(q+1) + E(q−1) − 2E(q), in eV, by q": {"0": {"HSE06": 0.25, "HISS": 0.33, "TASK": 0.08, "r²SCAN": 0.27}}, "charge_states": [{"charge": "+1", "formation_energy_eV": {"HSE06": -0.59, "HISS": -0.89, "r²SCAN": -0.46}, "in_HSE06": {"net_spin_moment_mu_B": 0, "atoms": [{"atom": "N237", "bonds_angstrom": {"Si1": 1.724, "Si13": 1.756, "Si11": 1.774}, "bond_angles_degrees": [96.0, 128.2, 135.6], "iao_charge": -1.06}, {"atom": "Si1", "bonds_angstrom": {"N142": 1.696, "N237": 1.724, "O225": 1.831, "Si168": 2.399}, "bond_angles_degrees": [85.0, 109.0, 109.4, 112.6, 117.7, 118.4], "iao_charge": 1.11, "iao_charge_in_the_clean_stack": 0.99}, {"atom": "Si11", "bonds_angstrom": {"N237": 1.774, "Si23": 2.331, "Si20": 2.342, "Si2": 2.427}, "bond_angles_degrees": [95.2, 102.1, 104.6, 114.4, 114.7, 125.0], "iao_charge": 0.44, "iao_charge_in_the_clean_stack": -0.09}, {"atom": "Si4", "bonds_angstrom": {"O230": 1.624, "O219": 1.631, "O225": 1.772, "Si10": 2.38}, "bond_angles_degrees": [95.2, 96.5, 100.0, 100.8, 132.0, 139.0], "iao_charge": 1.4, "iao_charge_in_the_clean_stack": 1.08}, {"atom": "Si13", "bonds_angstrom": {"N237": 1.756, "O225": 1.758, "Si21": 2.322, "Si25": 2.344}, "bond_angles_degrees": [86.3, 105.4, 110.5, 115.1, 116.3, 117.8], "iao_charge": 0.84, "iao_charge_in_the_clean_stack": -0.18}, {"atom": "Si168", "bonds_angstrom": {"O201": 1.616, "O210": 1.618, "N133": 1.735, "Si1": 2.399}, "bond_angles_degrees": [98.0, 109.4, 110.4, 110.5, 112.9, 115.0], "iao_charge": 1.39, "iao_charge_in_the_clean_stack": 1.76}, {"atom": "O225", "bonds_angstrom": {"Si13": 1.758, "Si4": 1.772, "Si1": 1.831}, "bond_angles_degrees": [92.2, 117.4, 149.8], "iao_charge": -0.82, "iao_charge_in_the_clean_stack": -0.9}], "new_bonds_angstrom": {"Si1–Si168": 2.4, "Si1–N237": 1.72, "Si4–O225": 1.77, "Si11–N237": 1.77, "Si13–O225": 1.76, "Si13–N237": 1.76}, "broken_bonds_angstrom": {"Si1–Si11": 3.24, "Si4–Si13": 3.02, "Si168–O225": 3.63}, "largest_move_of_a_host_atom_angstrom": {"within 5 Å": 2.4, "beyond": 0.17}, "included_correction_for_periodic_images_eV": 0.09, "near_atoms_angstrom": {"N237": [0.02, 0.35, 0.11], "Si1": [0.31, -0.34, -1.44], "Si13": [-0.06, -1.18, 0.97], "O225": [0.05, -1.94, -0.61], "Si11": [-0.04, 1.99, 0.78], "N142": [1.93, -0.21, -1.92], "Si168": [-1.39, 0.41, -2.97], "O201": [-2.66, 0.28, -1.98], "Si21": [-2.09, -1.69, 1.97], "Si25": [1.9, -1.79, 2.1], "Si6": [3.35, -0.3, -0.82], "Si23": [1.9, 2.06, 2.08], "Si20": [-2.03, 2.05, 2.02], "Si4": [0.06, -3.71, -0.66], "Si33": [1.93, 0.15, 3.44], "Si28": [-2.01, 0.17, 3.41], "Si2": [0.45, 4.02, -0.45], "N133": [-1.14, 2.08, -3.38], "O219": [-1.43, -3.85, -1.3], "O230": [1.54, -3.87, -1.3], "O210": [-1.54, -0.49, -4.31], "Si10": [0.03, -5.56, 0.85]}}, "change of HSE06's formation energy in a cell of twice the area, eV": -0.13, "higher_forms_without_the_electronic_search": {"r²SCAN": [{"eV_higher": 0.26, "net_spin_moment_mu_B": 0, "new_bonds_angstrom": {"Si1–Si168": 2.32, "Si1–N237": 1.75, "Si4–O225": 1.63, "Si11–N237": 1.77, "Si13–N237": 1.79}, "broken_bonds_angstrom": {"Si1–Si11": 3.11, "Si1–Si13": 2.89, "Si4–Si10": 3.6, "Si168–O225": 3.04}}, {"eV_higher": 0.49, "net_spin_moment_mu_B": 0, "new_bonds_angstrom": {"Si1–N237": 1.67, "Si11–N237": 1.8, "Si13–N237": 1.82}, "broken_bonds_angstrom": {"Si1–Si11": 3.2}}, {"eV_higher": 0.97, "net_spin_moment_mu_B": 0, "new_bonds_angstrom": {"Si1–N237": 1.77, "Si2–N237": 1.82, "Si11–N237": 1.72}, "broken_bonds_angstrom": {"Si1–Si11": 2.96}}, {"eV_higher": 1.08, "net_spin_moment_mu_B": 0, "new_bonds_angstrom": {"Si1–N237": 1.76, "Si11–N237": 1.69, "Si23–N237": 1.81}, "broken_bonds_angstrom": {"Si1–Si11": 3.0, "Si11–Si23": 2.78}}, {"eV_higher": 2.68, "net_spin_moment_mu_B": 0, "new_bonds_angstrom": {"Si1–N237": 1.76, "N142–Si156": 1.78, "N142–N237": 1.45, "Si181–N237": 1.74}, "broken_bonds_angstrom": {"Si1–N142": 2.8, "Si6–Si156": 2.85, "N142–Si181": 2.53}}]}}, {"charge": "0", "formation_energy_eV": {"HSE06": 0.05, "HISS": -0.09, "r²SCAN": -0.15}, "in_HSE06": {"net_spin_moment_mu_B": 1, "atoms": [{"atom": "N237", "bonds_angstrom": {"Si1": 1.74, "Si11": 1.773, "Si13": 1.784}, "bond_angles_degrees": [109.4, 124.0, 126.1], "iao_charge": -1.04}, {"atom": "Si10", "bonds_angstrom": {"Si22": 2.308, "Si19": 2.318, "Si2": 2.331}, "bond_angles_degrees": [109.5, 113.7, 124.2], "iao_charge": -0.02, "iao_charge_in_the_clean_stack": -0.11}, {"atom": "Si1", "bonds_angstrom": {"O225": 1.652, "N142": 1.721, "N237": 1.74, "Si168": 2.322}, "bond_angles_degrees": [97.1, 106.4, 108.8, 110.3, 111.5, 122.2], "iao_charge": 1.15, "iao_charge_in_the_clean_stack": 0.99}, {"atom": "Si11", "bonds_angstrom": {"N237": 1.773, "Si23": 2.353, "Si20": 2.362, "Si2": 2.39}, "bond_angles_degrees": [89.7, 109.5, 109.6, 110.0, 110.5, 125.4], "iao_charge": 0.43, "iao_charge_in_the_clean_stack": -0.09}, {"atom": "Si13", "bonds_angstrom": {"N237": 1.784, "Si21": 2.316, "Si25": 2.317, "Si4": 2.324}, "bond_angles_degrees": [100.2, 106.4, 108.1, 110.2, 111.6, 118.6], "iao_charge": 0.29, "iao_charge_in_the_clean_stack": -0.18}, {"atom": "Si4", "bonds_angstrom": {"O225": 1.631, "O230": 1.645, "O219": 1.646, "Si13": 2.324}, "bond_angles_degrees": [94.9, 106.8, 108.7, 111.1, 115.7, 116.9], "iao_charge": 1.42, "iao_charge_in_the_clean_stack": 1.08}, {"atom": "Si168", "bonds_angstrom": {"O201": 1.627, "O210": 1.63, "N133": 1.729, "Si1": 2.322}, "bond_angles_degrees": [99.9, 109.0, 110.8, 110.9, 110.9, 115.1], "iao_charge": 1.34, "iao_charge_in_the_clean_stack": 1.76}, {"atom": "O225", "bonds_angstrom": {"Si4": 1.631, "Si1": 1.652}, "bond_angles_degrees": [121.2], "iao_charge": -0.91, "iao_charge_in_the_clean_stack": -0.9}], "new_bonds_angstrom": {"Si1–Si168": 2.32, "Si1–N237": 1.74, "Si4–O225": 1.63, "Si11–N237": 1.77, "Si13–N237": 1.78}, "broken_bonds_angstrom": {"Si1–Si11": 3.1, "Si1–Si13": 2.88, "Si4–Si10": 3.47, "Si168–O225": 3.01}, "largest_move_of_a_host_atom_angstrom": {"within 5 Å": 1.77, "beyond": 0.35}, "hirshfeld_spins": {"Si10": 0.49}, "hyperfine_couplings_MHz": [{"atom": "Si10", "isotope": "Si-29", "isotropic": -201.2, "principal_values": [-339.0, -132.7, -131.8]}, {"atom": "Si30", "isotope": "Si-29", "isotropic": -54.8, "principal_values": [-60.7, -53.1, -50.7]}, {"atom": "Si29", "isotope": "Si-29", "isotropic": -42.7, "principal_values": [-47.8, -41.0, -39.3]}, {"atom": "Si2", "isotope": "Si-29", "isotropic": 15.3, "principal_values": [12.8, 15.2, 18.1]}], "localised_orbitals": [{"eV": 0.13, "spin": "up", "filling": 1.0, "share_on_the_near_atoms": 0.57, "largest_shares": {"Si10": 0.36}}], "included_correction_for_periodic_images_eV": 0.0, "near_atoms_angstrom": {"N237": [0.0, 0.0, 0.0], "Si1": [0.28, -0.34, -1.68], "Si11": [-0.02, 1.63, 0.69], "Si13": [-0.03, -1.53, 0.92], "N142": [1.95, -0.03, -1.97], "O225": [-0.03, -1.93, -2.01], "Si4": [0.04, -3.06, -0.83], "O201": [-2.66, 0.4, -2.03], "Si168": [-1.39, 0.56, -3.02], "Si21": [-2.07, -1.77, 2.0], "Si23": [1.9, 1.94, 2.02], "Si20": [-1.98, 1.92, 1.98], "Si25": [1.91, -1.84, 2.14], "Si6": [3.31, -0.27, -0.85], "Si2": [0.49, 3.64, -0.49], "Si28": [-2.01, 0.08, 3.42], "Si33": [1.95, 0.09, 3.45], "O219": [-1.35, -3.93, -0.93], "O230": [1.45, -3.9, -0.99], "N133": [-1.16, 2.21, -3.47], "O210": [-1.59, -0.33, -4.38], "Si10": [0.03, 5.47, 0.88], "Si22": [1.88, -5.6, 2.18], "Si19": [-1.99, -5.74, 1.97]}}, "change of HSE06's formation energy in a cell of twice the area, eV": 0.06, "higher_forms_without_the_electronic_search": {"r²SCAN": [{"eV_higher": 0.23, "net_spin_moment_mu_B": 1, "new_bonds_angstrom": {"Si1–N237": 1.69, "Si11–N237": 1.77, "Si13–N237": 1.86}, "broken_bonds_angstrom": {"Si1–Si11": 3.21}}, {"eV_higher": 0.39, "net_spin_moment_mu_B": 1, "new_bonds_angstrom": {"Si1–N237": 1.64, "Si11–N237": 1.65}, "broken_bonds_angstrom": {"Si1–Si11": 3.18}}, {"eV_higher": 0.46, "net_spin_moment_mu_B": 1, "new_bonds_angstrom": {"Si1–Si168": 2.36, "Si1–N237": 1.72, "Si4–O225": 1.86, "Si11–N237": 1.75, "Si13–O225": 1.76, "Si13–N237": 1.8}, "broken_bonds_angstrom": {"Si1–Si11": 3.18, "Si4–Si13": 2.71, "Si168–O225": 3.45}}, {"eV_higher": 0.61, "net_spin_moment_mu_B": 1, "new_bonds_angstrom": {"Si1–Si4": 2.34, "Si1–N237": 1.74, "Si11–N237": 1.78, "Si13–N237": 1.8}, "broken_bonds_angstrom": {"Si1–Si11": 3.22, "Si1–Si13": 2.72, "Si4–Si10": 3.49}}, {"eV_higher": 0.72, "net_spin_moment_mu_B": 1, "new_bonds_angstrom": {"Si1–N237": 1.73, "Si2–N237": 1.86, "Si11–N237": 1.73}, "broken_bonds_angstrom": {"Si1–Si11": 3.01}}, {"eV_higher": 1.01, "net_spin_moment_mu_B": 1, "new_bonds_angstrom": {"Si1–N237": 1.73, "Si11–N237": 1.72, "Si23–N237": 1.8}, "broken_bonds_angstrom": {"Si1–Si11": 3.05}}, {"eV_higher": 1.34, "net_spin_moment_mu_B": 1, "new_bonds_angstrom": {"Si2–N237": 1.67, "Si11–N237": 1.66}, "broken_bonds_angstrom": {"Si2–Si11": 3.04}}, {"eV_higher": 1.53, "net_spin_moment_mu_B": 1, "new_bonds_angstrom": {"Si1–N237": 1.75, "Si11–N237": 1.72, "Si20–N237": 1.92}, "broken_bonds_angstrom": {"Si1–Si11": 3.03, "Si20–Si29": 2.73}}, {"eV_higher": 2.63, "net_spin_moment_mu_B": 1, "new_bonds_angstrom": {"Si1–N237": 1.76, "N142–Si156": 1.75, "N142–N237": 1.46, "Si181–N237": 1.72}, "broken_bonds_angstrom": {"Si1–N142": 2.77, "Si6–Si156": 2.97, "N142–Si181": 2.52}}]}}, {"charge": "−1", "formation_energy_eV": {"HSE06": 0.95, "HISS": 1.04, "r²SCAN": 0.42}, "in_HSE06": {"net_spin_moment_mu_B": 0, "atoms": [{"atom": "N237", "bonds_angstrom": {"Si1": 1.622, "Si11": 1.631}, "bond_angles_degrees": [139.6], "iao_charge": -1.17}, {"atom": "Si1", "bonds_angstrom": {"N237": 1.622, "O225": 1.651, "N142": 1.74, "Si13": 2.357}, "bond_angles_degrees": [98.4, 101.9, 105.8, 113.4, 116.9, 121.0], "iao_charge": 1.28, "iao_charge_in_the_clean_stack": 0.99}, {"atom": "Si11", "bonds_angstrom": {"N237": 1.631, "Si2": 2.312, "Si20": 2.343, "Si23": 2.377}, "bond_angles_degrees": [96.4, 104.9, 107.8, 108.1, 119.2, 120.7], "iao_charge": 0.56, "iao_charge_in_the_clean_stack": -0.09}], "new_bonds_angstrom": {"Si1–N237": 1.62, "Si11–N237": 1.63}, "broken_bonds_angstrom": {"Si1–Si11": 3.05}, "largest_move_of_a_host_atom_angstrom": {"within 5 Å": 0.51, "beyond": 0.16}, "localised_orbitals": [{"eV": 0.23, "spin": "both", "filling": 1.0, "share_on_the_near_atoms": 0.61, "largest_shares": {"N237": 0.27, "Si13": 0.09, "Si2": 0.08, "Si4": 0.07}}], "included_correction_for_periodic_images_eV": 0.09, "near_atoms_angstrom": {"Si1": [0.37, -0.25, -1.15], "N237": [-0.32, 1.1, -0.56], "Si13": [0.1, -1.76, 0.64], "Si11": [-0.11, 2.18, 0.64], "O225": [-0.45, -0.59, -2.55], "N142": [1.98, -0.22, -1.8], "Si21": [-1.92, -1.68, 1.86], "Si25": [1.93, -1.85, 2.06], "Si23": [1.82, 2.02, 2.01], "Si6": [3.38, -0.32, -0.75], "Si168": [-1.57, 0.42, -3.11], "Si20": [-2.0, 2.1, 2.02], "O201": [-2.83, 0.36, -2.13], "Si4": [0.09, -3.79, -0.36], "Si28": [-1.94, 0.16, 3.32], "Si33": [1.93, 0.11, 3.37], "Si2": [0.5, 4.14, -0.43]}}, "change of HSE06's formation energy in a cell of twice the area, eV": -0.05, "higher_forms_without_the_electronic_search": {"r²SCAN": [{"eV_higher": 0.22, "net_spin_moment_mu_B": 0, "new_bonds_angstrom": {"Si2–N237": 1.73, "Si3–N237": 1.66, "Si23–N237": 1.89}, "broken_bonds_angstrom": {"Si2–Si3": 3.08, "Si23–Si33": 2.73}}, {"eV_higher": 0.28, "net_spin_moment_mu_B": 0, "new_bonds_angstrom": {"Si1–Si168": 2.33, "Si1–N237": 1.74, "Si4–O225": 1.71, "Si11–N237": 1.79, "Si13–N237": 1.81}, "broken_bonds_angstrom": {"Si1–Si11": 3.14, "Si1–Si13": 2.82, "Si4–Si10": 2.73, "Si168–O225": 3.06}}, {"eV_higher": 1.1, "net_spin_moment_mu_B": 0, "new_bonds_angstrom": {"Si2–N237": 1.65, "Si11–N237": 1.64}, "broken_bonds_angstrom": {"Si2–Si11": 2.91}}]}}], "agreement_of_the_functionals": {"formation_energies_of_one_sign": "2 of 3"}, "run_times": ["r²SCAN relaxation in our DFT code, 26 runs (236 to 237 atoms): 60 to 561 s each on 16 vCPUs (AMD EPYC, Intel Xeon, Intel Xeon 6975P-C, Intel Xeon Platinum 8488C).", "search of the defect's forms with the learned potential PET-MAD, 2 runs (237 atoms): 563 to 735 s each on 16 vCPUs (Intel Xeon).", "r²SCAN single point with a search for lower states in our DFT code, 5 runs (236 to 237 atoms): 93 to 305 s each on 16 vCPUs (AMD EPYC, AMD EPYC 9755, Intel Xeon, Intel Xeon 6975P-C).", "r²SCAN rough single points on the proposed forms in our DFT code, 4 runs (237 atoms): 68 to 327 s each on 16 vCPUs (AMD EPYC, AMD EPYC 9755, Intel Xeon, Intel Xeon 6975P-C).", "relaxations with a learned potential, and not DFT, 6 runs (237 atoms): 7 to 16 s each on one shared H100.", "r²SCAN single point with a search for lower states in our DFT code (237 atoms): 12 s on one H100.", "HSE06 relaxation in our DFT code (236 atoms): 245 s on 16 vCPUs (AMD EPYC).", "HSE06 single point with a search for lower states in our DFT code (236 atoms): 29 s on one H200.", "HSE06 relaxation in our DFT code, 6 runs (237 to 473 atoms): 15 to 60 s each on one H100.", "HSE06 single point with a search for lower states in our DFT code, 5 runs (237 atoms): 30 to 34 s each on one H100.", "HISS single point with a search for lower states in our DFT code, 3 runs (237 atoms): 44 to 49 s each on one H100.", "HISS single point with a search for lower states in our DFT code (236 atoms): 48 s on one H200.", "TASK single point with a search for lower states in our DFT code, 3 runs (237 atoms): 12 to 13 s each on one H100.", "TASK single point with a search for lower states in our DFT code (236 atoms): 90 s on 16 vCPUs (AMD EPYC).", "r²SCAN relaxation in our DFT code (236 atoms): 13 s on one H100.", "HSE06 relaxation in our DFT code (472 atoms): 36 s on one H200."]}